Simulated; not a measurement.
{"formula": "MgTiIrGa", "space_group": "F-43m", "property": "plasma frequency and Fermi velocity", "method": {"name": "r²SCAN", "program": "The DFT code and BoltzTraP2 26.3.1", "known_error": "In our tests on 28 metals, its plasma frequencies missed the measured ones by 13% in the median and were mostly too high, most of all in the magnets Fe and FeSn, at 1.7 and 2.6 times the measured."}, "notes": ["BoltzTraP2 interpolated the bands from 120 irreducible k-points. The sums over the Fermi surface are at 300 K, without spin–orbit coupling. The plasma frequency is Drude's, unscreened. All electrons are taken to have one mean free path λ, which isn't calculated. Correlations that make electrons heavier are left out."], "structure": {"cell": {"a": 6.247}, "sites": [["Mg", "4a", 0, 0, 0], ["Ti", "4b", 0.5, 0.5, 0.5], ["Ir", "4c", 0.25, 0.25, 0.25], ["Ga", "4d", 0.75, 0.75, 0.75]], "relaxed_in": "r²SCAN", "starting_structure": "a calculated one from the Open Quantum Materials Database"}, "values": {"plasma_frequency_eV": 2.25, "rms_fermi_velocity_1e5_m_per_s": 3.03, "resistivity_times_mean_free_path_1e-16_ohm_m2": 30.8}, "ground_state": {"method": "r²SCAN", "program": "dft", "energy_above_hull_meV_per_atom": 87, "magnetic_order": "none"}, "notes_on_the_results": {"notes": ["On their own k-mesh, these sums have 0.32 states per eV and atom at the Fermi level."]}, "run_times": {"this_property": ["r²SCAN single point with band energies, 3 runs (4 atoms, 9×9×9 k-mesh): from 7 s (bands at 120 k-points) to 14 s (bands at 320 k-points) on 4 vCPUs (AMD EPYC), summing to 29 s.", "BoltzTraP2, band interpolation and Boltzmann transport, 2 runs (4 atoms, 3 bands): 4 s (56 irreducible k-points) and 4 s (120 irreducible k-points) on 4 vCPUs (AMD EPYC).", "Together these used 2.5 vCPU-minutes."]}}